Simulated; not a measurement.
{"formula": "UO2I", "space_group": "Cmcm", "property": "band gap", "method": {"name": "HSE06, without phonons or spin–orbit coupling", "program": "dft", "known_error": "We have no test on such magnets, and in our tests on four magnetic dioxides of actinides HSE06 missed the measured gap by 0.3 eV on average."}, "notes": ["Whether the gap is direct is judged in the zone of the magnetic cell, which is twice as large as the crystal's primitive cell and folds its bands.", "Spin–orbit coupling, which is left out, splits a partly filled f shell, and may change this gap markedly.", "The remaining notes are on the crystal's structure and ground state.", "A partly filled 5f shell has several states in r²SCAN, and a calculation can end in one that is up to 0.1 eV per atom above the lowest, with another gap and another ranking of the magnetic orders.", "The ground state's moments on uranium are the spins alone, without the orbital moments that spin–orbit coupling brings. The real moments on uranium, and their order, may be quite different, or they may vanish.", "r²SCAN puts the filled 5f levels of uranium too high and the empty ones too low, so the real gap may be much wider than r²SCAN's, as it was by 1.5 to 2 eV in our tests of three dioxides.", "r²SCAN+rVV10 can choose the wrong magnetic order, or give one to a crystal that really has none."], "caution": "The crystal's structure or ground state is in some doubt; see the notes after the results.", "values": {"band_gap_eV": 1.77, "gap_type": "indirect, but nearly direct", "least_direct_gap_eV": 1.78, "band_gap_with_spin_orbit_eV": null}, "structure": {"cell": {"a": 4.123, "b": 21.854, "c": 4.074}, "sites": [["U", "4c", 0, 0.0701, 0.25], ["O", "4c", 0, 0.5701, 0.25], ["O", "4c", 0, 0.9665, 0.25], ["I", "4c", 0, 0.8188, 0.25]], "relaxed_in": "r²SCAN+rVV10", "starting_structure": "a guess, made by putting other elements into another crystal's structure, and relaxing or resizing it with learned potentials"}, "ground_state": {"method": "r²SCAN+rVV10", "program": "dft", "energy_above_hull_meV_per_atom": 0, "band_gap_eV": 0.76, "band_gap_with_spin_orbit_eV": 0.6, "magnetic_order": "antiferromagnetic"}, "notes_on_the_results": {"notes": ["HSE06 with spin–orbit coupling isn't set up here for magnets. The change that the coupling makes in r²SCAN+rVV10 would leave a gap of 1.61 eV, but what it does to this partly filled shell there needn't hold in HSE06.", "The remaining notes are on the crystal's structure and ground state.", "In its magnetic order, a distortion shifts atoms by up to 0.05 Å, which is averaged out in the structure that is given."]}, "run_times": {"this_property": ["HSE06 single point with band energies, 2 runs (16 atoms, 24 k-points, bands at 6 k-points, spin-polarised): 15 to 19 min each on 16 vCPUs (Intel Xeon).", "PBEsol+U single point, 2 runs (16 atoms, 8 k-points, spin-polarised): 34 to 63 s each on 4 vCPUs (Intel Xeon).", "PBEsol+U search for the lowest filling of the orbitals (16 atoms, 8 k-points, spin-polarised, light settings): 1.8 min on 4 vCPUs (Intel Xeon).", "Together these used 9.2 vCPU-hours."]}}